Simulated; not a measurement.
{"formula": "Si", "space_group": "Fd-3m", "property": "relaxed structure and ground state", "method": {"name": "AM05", "program": "VASP 6.6.1", "in_general": "The crystal is relaxed with density functional theory in VASP, a plane-wave PAW code, using AM05, a GGA functional, with spin. DFT starts from a learned potential's guess (PET-MAD or PET-OMat) where that lies near the starting structure, and from the starting structure too where the guess goes far. A few collinear magnetic orders are tried wherever a moment survives, and the relaxation keeps the starting symmetry unless such an order lowers it. All this is at 0 K, for perfectly ordered crystals, without zero-point energy, spin–orbit coupling, a Hubbard U or long-range dispersion forces. VASP gives the energies, forces and stresses, and our own optimiser moves the atoms and the cell, with the stress corrected for the finite cutoff."}, "structure": {"origin_choice": 2, "cell": {"a": 5.439}, "sites": [["Si", "8a", 0.125, 0.125, 0.125]], "relaxed_in": "AM05", "starting_structure": "a measured one from the Crystallography Open Database", "before_relaxation": {"space_group": "Fd-3m", "origin_choice": 2, "cell": {"a": 5.431}, "sites": [["Si", "8a", 0.125, 0.125, 0.125]]}}, "values": {"volume_Å3_per_atom": 20.11, "density_g_per_cm3": 2.32, "formation_energy_eV_per_atom": 0.0, "band_gap_eV": 0.51, "least_direct_gap_eV": 2.49, "magnetic_order": "none"}, "measured": ["Measured at an unlisted temperature: a = 5.431 Å (Nyman et al., Journal of the American Chemical Society, 2009; COD 4104917). The relaxed volume is 0.4% larger."], "notes_on_the_results": {"notes": ["Relaxed Si: space group Fd-3m, 2 atoms in the primitive cell, 20.11 Å³ per atom, 2.32 g/cm³", "Neighbours: Si has 4 Si at 2.35 Å [tetrahedron].", "Formation energy: 0.000 eV per atom, from Si (space group Fd-3m).", "Magnetism: no moments survive from a start with parallel spins.", "Band gap (AM05): 0.51 eV, indirect, from Γ to a point near k = (0.86, 0, 0). The least direct gap is 2.49 eV, at Γ. Here k is in the reciprocal axes of the conventional cell."]}, "run_times": {"this_calculation": ["VASP, AM05 single point, 2 runs (2 atoms): 5 s (5×5×5 k-mesh, spin-polarised, light settings) and 5 s (8×8×8 k-mesh) on 16 vCPUs (AMD EPYC).", "The learned potential PET-OMat, finite-difference Hessian to precondition DFT's relaxation (2 atoms): 13 s on 4 vCPUs (Intel Xeon).", "VASP, AM05 relaxation (2 atoms, 6×6×6 k-mesh, 3 steps): 9 s on 16 vCPUs (AMD EPYC).", "VASP, AM05 single point with band energies (2 atoms, 8×8×8 k-mesh, bands at 121 k-points): 10 s on 16 vCPUs (AMD EPYC).", "Together these used 8.6 vCPU-minutes."]}}